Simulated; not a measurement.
{"formula": "LaAuSn2", "space_group": "P2_1/m", "property": "optical response and colour of a metal", "method": {"name": "r²SCAN", "program": "dft", "known_error": "In our tests on 21 metals, its reflectance near 633 nm missed the measured one by 4 percentage points in the median, but by 19 to 28 in copper, TiN and AuAl₂, and in an earlier test by 38 in VN."}, "notes": ["The spectrum is that of independent particles, without local fields or spin–orbit coupling. The free electrons' damping isn't calculated, but taken as 0.1 eV. The transitions between bands are smeared by 0.1 eV, and their lifetimes, which would smooth peaks and dips, are left out.", "A reflectance is a flat surface's at normal incidence, and the colour is that of its mirror reflection in daylight. They and ε are means over polarisations. The film is free-standing and has that mean ε, and the sunlight is AM1.5G. The sphere is far smaller than the wavelength, and a value for a range is a mean over photon energy.", "r²SCAN puts the filled d bands of Au too high, so any transitions from them begin too low, in a true metal by some tenths of an eV. r²SCAN misplaces the f levels of La, so the transitions from or to them are unreliable.", "The lowest plasmon is taken as the first energy at which ε₁ rises through zero with an ε₂ under 2, or under 5 if that zero is sharp. The strongest peak of energy loss can lie far higher. Over 8 eV ε₁ often grazes zero, so the plasmon can be many eV wide, and another zero could have counted. Its energy hasn't been tested against measurement.", "The remaining notes are on the crystal's structure and ground state.", "r²SCAN puts grey tin, the reference for Sn, about 0.1 eV per atom too far below white tin, the metal (against the real difference in Mehl et al., arXiv:2010.07168). So a metal's formation energy can be about 0.1 eV too high for each Sn atom, as our fit to measured intermetallics also finds, with a wide scatter. That changes its energy above the hull only where elemental Sn is a competing phase."], "structure": {"cell": {"a": 4.657, "b": 4.653, "c": 10.055, "beta": 101.82}, "sites": [["La", "2e", 0.1147, 0.25, 0.2175], ["Au", "2e", 0.4264, 0.25, 0.6738], ["Sn", "2e", 0.3523, 0.25, 0.9317], ["Sn", "2e", 0.7816, 0.25, 0.4893]], "relaxed_in": "r²SCAN", "starting_structure": "a calculated one from the Alexandria database"}, "values": {"unscreened_plasma_energy_of_free_electrons_eV": 2.49, "least_unscreened_plasma_energy_over_polarisations_eV": 1.36, "polarisation_of_plasmon_and_onset": "in the direction in which the crystal conducts best", "lowest_plasmon_eV": 12.71, "interband_onset_eV": null, "reflectance_percent": {"450 nm": 56, "550 nm": 55, "633 nm": 55, "650 nm": 56}, "permittivity_at_633_nm": {"ε1": 2.8, "ε2": 24}, "interband_ε2": {"0.5 eV": 45, "0.75 eV": 35, "1 eV": 36, "1.25 eV": 35, "1.5 eV": 28, "2 eV": 24, "3 eV": 18, "5 eV": 7.1}, "colour_CIELAB": {"L*": 79, "a*": 1, "b*": -1, "C*": 1}, "sunlight_absorbed_by_an_opaque_piece_percent": 42, "daylight_through_a_10_nm_film_percent": 19, "width_of_hyperbolic_range_eV": 0.0, "absorption_of_a_small_sphere_in_water_um2_per_um3": {"400 to 700 nm": 12, "700 to 1350 nm": 4.1}, "mean_interband_ε2_from_800_to_2500_nm": 36}, "ground_state": {"method": "r²SCAN", "program": "dft", "energy_above_hull_meV_per_atom": 12, "magnetic_order": "none"}, "notes_on_the_results": {"notes": ["The free electrons' plasma energy is 2.49 eV (3.5 along b, 2.2 at 23° from a and 1.4 at 11° from c). The plasmon is given for light polarised in the direction in which the crystal conducts best. With the transitions between bands, the lowest plasmon lies at 12.71 eV, where that polarisation's ε₁ rises through zero and ε₂, with the free electrons' part, is 0.56.", "For light polarised in the direction in which the crystal conducts best, the ε₂ of the transitions between bands is already over 1 at 0.3 eV, the lowest energy that is looked at, so no onset is given. A clear window, in which it stays under 1 just above the plasmon, is looked for only where the plasmon lies under 5 eV.", "At 633 nm, by axis, ε is −2.2 + 21i along b, 4.0 + 27i at 27° from a and 6.5 + 25i at 15° from c. Depending on the polarisation, the reflectance runs from 54 to 57%, a contrast of 3 points.", "The absorption of a small sphere of it in water has no strong, clear peak between 0.5 and 5 eV, but rises to 75 μm² per μm³ by 5 eV. The sphere's plasmon needs ε₁ near −3.5 and a small ε₂.", "From 0.3 eV, the lowest energy that is looked at, to 2.94 eV, ε₁ is negative for one polarisation and positive for another. But to count as hyperbolic it has to be larger in size than ε₂ in both, and no such range is 0.05 eV wide. Within that stretch it comes nearest at 0.40 eV, where ε is −62 + 114i along b and 28 + 32i at 8° from c."]}, "run_times": {"this_property": ["r²SCAN single point with independent-particle optics (8 atoms, 320 k-points, 160-point k-mesh for the optics, 142 bands, k·p interpolation between the k-points): 2.6 min on 4 vCPUs (AMD EPYC)."]}}